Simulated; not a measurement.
{"formula": "Pd2BiSb", "space_group": "Pbcm", "property": "orbital make-up of the electronic states", "method": {"name": "r²SCAN, with Löwdin's projections of the states", "program": "our DFT code", "known_error": "In our tests on 61 crystals, our DFT code and VASP agreed within 0.05 eV on a centre and 1 point on a share nine times in ten, but another choice of orbitals often changes a share by 10 to 60% of itself, and typically moves a centre by 0.1 eV, or by 0.3 for an early metal's d and 0.7 for a metal's p."}, "notes": ["Our DFT code projects the states on free atoms' orbitals, made orthogonal by Löwdin's method, and our own script averages over energy, so counts and shares are approximate.", "A shell's centre is the mean energy of the middle 80% of its filled states, over all its element's atoms, and its marks are the means around their 10% and 90% points. Its count includes its share of the bonds, so a formally empty shell has one too.", "Energies are from the Fermi level, and states are counted down to −12 eV, or −17 for Bi 6s, Bi 6p, Sb 5s and Sb 5p. A shell may have gaps between its marks, so its centre is a mean and needn't be a level. Weight in a distant band can pull a mark far out, and the centre too.", "Densities of states are of both spins, and are converged to about 5%, except beside narrow peaks and in dips. Those at the Fermi level are averaged over about 0.1 eV, so beside a steep edge they take in its tail.", "The rest of the states lies in shells that aren't named, such as most elements' outer s, or in no orbital, as between the atoms. Most metals' empty p shells aren't projected on, so their neighbours' counts and shares take in part of that weight.", "These states are calculated without spin–orbit coupling, which would split Bi 6p and Sb 5p."], "structure": {"cell": {"a": 8.365, "b": 7.234, "c": 5.719}, "sites": [["Pd", "4c", 0.1089, 0.25, 0], ["Pd", "4c", 0.6426, 0.25, 0], ["Bi", "4d", 0.377, 0.0901, 0.25], ["Sb", "4d", 0.1253, 0.5755, 0.25]], "relaxed_in": "r²SCAN", "starting_structure": "a calculated one from the Alexandria database"}, "values": {"filled_shells": {"Pd 4d": {"electrons_per_atom": 9.3, "centre_eV": -3.37, "lower_mark_eV": -4.9, "upper_mark_eV": -1.8}, "Bi 6s": {"electrons_per_atom": 1.8, "centre_eV": -11.06, "lower_mark_eV": -12.3, "upper_mark_eV": -4.7}, "Bi 6p": {"electrons_per_atom": 3.1, "centre_eV": -3.27, "lower_mark_eV": -5.6, "upper_mark_eV": -0.6}, "Sb 5s": {"electrons_per_atom": 1.7, "centre_eV": -9.67, "lower_mark_eV": -10.9, "upper_mark_eV": -3.2}, "Sb 5p": {"electrons_per_atom": 3.2, "centre_eV": -3.64, "lower_mark_eV": -5.6, "upper_mark_eV": -0.7}}, "states_at_the_fermi_level_per_eV_per_atom": 0.43, "mean_states_per_eV_per_atom_in_ranges_from_the_fermi_level": {"−1.5 to 0 eV": 0.52, "−0.3 to 0 eV": 0.41, "0 to 0.3 eV": 0.48, "0 to 1.5 eV": 0.41}, "shares_at_the_fermi_level_percent": {"Sb 5p": 30, "Pd 4d": 29, "Bi 6p": 26, "Sb 5s": 5, "Bi 6s": 4, "the rest": 6}, "states_at_the_fermi_level_per_eV_per_atom_of_its_element": {"Pd 4d": 0.25, "Bi 6s": 0.068, "Bi 6p": 0.45, "Sb 5s": 0.086, "Sb 5p": 0.51}}, "ground_state": {"method": "r²SCAN", "program": "our DFT code", "energy_above_hull_meV_per_atom": 0, "magnetic_order": "none"}, "notes_on_the_results": {"notes": ["Within 1.5 eV of the Fermi level the density of states, per eV and atom and averaged over about 0.1 eV, is highest (0.59) at −0.65 eV. Within 1.5 eV of the Fermi level it is lowest (0.32) at +1.05 eV."]}, "run_times": {"this_property": ["Our DFT code, r²SCAN single point with density of states (16 atoms, 150 k-points, 864-point k-mesh for the density of states): 53 s on 16 vCPUs (AMD EPYC)."]}}